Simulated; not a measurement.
{"formula": "ZnIn2Te4", "space_group": "I-4", "property": "relaxed structure and ground state", "method": {"name": "PBEsol", "program": "dft", "in_general": "The crystal is relaxed with density functional theory in a plane-wave PAW code, using PBEsol, a GGA functional, with spin. DFT starts from a learned potential's guess (PET-MAD or PET-OMat) where that lies near the starting structure, and from the starting structure too where the guess goes far. A few collinear magnetic orders are tried wherever a moment survives, and the relaxation keeps the starting symmetry unless such an order lowers it. All this is at 0 K, for perfectly ordered crystals, without zero-point energy, spin–orbit coupling, a Hubbard U or long-range dispersion forces.", "caveats": ["Spin–orbit coupling, which is left out, may narrow this gap. In our tests on 257 tellurides, pooled over methods from PBE and r²SCAN to hybrids and G₀W₀, it took 0.2 eV off the gap in the median, and up to 0.6."]}, "structure": {"cell": {"a": 6.102, "c": 12.306}, "sites": [["Zn", "2a", 0, 0, 0], ["In", "2b", 0, 0, 0.5], ["In", "2c", 0, 0.5, 0.25], ["Te", "8g", 0.2082, 0.2687, 0.8663]], "relaxed_in": "PBEsol", "starting_structure": "a calculated one from the Materials Project", "before_relaxation": {"space_group": "I-4", "cell": {"a": 6.209, "c": 12.495}, "sites": [["Zn", "2a", 0, 0, 0], ["In", "2b", 0, 0, 0.5], ["In", "2c", 0, 0.5, 0.25], ["Te", "8g", 0.2169, 0.2617, 0.8691]]}}, "values": {"volume_Å3_per_atom": 32.73, "density_g_per_cm3": 5.84, "formation_energy_eV_per_atom": -0.322, "band_gap_eV": 0.87, "least_direct_gap_eV": 0.87, "magnetic_order": "none"}, "notes_on_the_results": {"notes": ["Relaxed ZnIn₂Te₄: space group I-4, 7 atoms in the primitive cell, 32.73 Å³ per atom, 5.84 g/cm³", "Neighbours: Zn has 4 Te at 2.65 Å [ZnTe₄ tetrahedron, angles 103 to 113°]. In1 has 4 Te at 2.81 Å [InTe₄ tetrahedron]. In2 has 4 Te at 2.81 Å [InTe₄ tetrahedron, angles 105 to 119°]. Te has 1 Zn at 2.65 Å and 2 In at 2.81 Å.", "Formation energy: −0.322 eV per atom, from hcp Zn (space group P6_3/mmc), tetragonal In (space group I4/mmm) and trigonal Te (space group P3_121).", "Magnetism: no moments survive from a start with parallel spins.", "Band gap (PBEsol): 0.87 eV, direct, at Γ. Spin–orbit coupling, which is left out, may narrow this gap. In our tests on 257 tellurides, pooled over methods from PBE and r²SCAN to hybrids and G₀W₀, it took 0.2 eV off the gap in the median, and up to 0.6."]}, "run_times": {"this_calculation": ["PBEsol single point, 3 runs (7 atoms): from 5 s (36 k-points, spin-polarised) to 7 s (200 k-points) on 4 vCPUs (AMD EPYC), summing to 19 s.", "PBEsol relaxation (7 atoms, 75 k-points, 6 steps): 9 s on 4 vCPUs (AMD EPYC).", "PBEsol single point with band energies, 2 runs (7 atoms, 5×5×5 k-mesh): 6 s (bands at 3 k-points) and 13 s (bands at 97 k-points) on 4 vCPUs (AMD EPYC).", "Together these used 3.1 vCPU-minutes."]}}